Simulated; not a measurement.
{"title": "Selective deposition: Ru(dmbd)(CO)₃ [tricarbonyl(2,3-dimethylbutadiene)ruthenium] on a layer of the inhibitor AcOH [acetic acid] on bare Cu(111)", "layer": {"each_molecule_binds_by": "AcOH → C₂H₃O₂* + ½ H₂", "molecules_in_the_full_cell": 10, "molecules_per_nm2": 6.7, "note": "The layer is taken as given here, whether or not it would form and last at a process's temperature."}, "notation": "A star marks what is bound to the surface, and an inhibitor's group is written as its formula in square brackets.", "series": [{"series": "Selective deposition: Ru(dmbd)(CO)₃ [tricarbonyl(2,3-dimethylbutadiene)ruthenium] on a layer of AcOH [acetic acid] on each surface", "what_changes": "the surface"}, {"series": "Selective deposition: each precursor on a layer of AcOH [acetic acid] on bare Cu(111)", "what_changes": "the precursor"}, {"series": "Selective deposition: Ru(dmbd)(CO)₃ [tricarbonyl(2,3-dimethylbutadiene)ruthenium] on a layer of each inhibitor on bare Cu(111)", "what_changes": "the inhibitor"}], "method": {"slab": "The slab was cut from the bulk crystal, with 4 atomic layers. The lowest 2 are held at the bulk's places. Its pattern was then repeated in a wider cell. Learned potentials proposed the layer's packing. For this record DFT relaxed all but the 54 held atoms of the slab's 178 (Cu₁₀₈C₂₀H₃₀O₂₀), in a periodic cell of 13.08 by 13.08 Å at 120° (1.48 nm²) that is 30 Å high. Those atoms and that height are the full layer's.", "dft": "Plane-wave PAW DFT, with a cutoff of 540 eV (around which the plane waves fade out), a 2×2 mesh of k-points shifted from Γ by 0.5 and 0.5 of a step, Gaussian smearing of 0.2 eV and a dipole correction. Each gas is one molecule in a box, at the same cutoff. Structures were converged on r²SCAN+rVV10's own forces, to 0.05 eV/Å, or at worst 0.1, unless a doubt says otherwise, by our optimiser, in which a learned potential only chooses the next point. Each energy is then a single point with a search for lower electronic states, magnetic ones included. The values in optB88-vdW and rev-vdW-DF2 are such single points on r²SCAN+rVV10's structures, and not those methods' own minima or saddles.", "search": "The structures were proposed by the potential PET-MAD (PET-MAD-S 1.6, learned from r²SCAN without spin), with D3(BJ) added. For binding, the whole precursor was dropped on the layer from up to 28 starts, and the lowest were briefly annealed with the layer. A reaction's own start counts as bound too, unless the potential's way in to it has a hump that would hinder it. A lower start behind such a hump is noted, or listed as a reaction if it binds by over 1.8 eV. Each search's energies count from the lowest, in DFT, of a few forms of the layer alone, among them any lower one that it had itself made. These reactions were searched, unless a note says otherwise: up to three sorts with the face itself, at the roomiest places that the layer leaves, and the likeliest of a few sorts of attack on the inhibitor. For each, the precursor was lowered into the layer from up to 28 starts, held with its bonds half made, and annealed. The lowest structures were climbed to saddles, or scanned along those bonds. Where the top was low, the precursor was also drawn back out by stages, to look for a higher point on its way in. DFT then converged the best path's top and its products, but didn't follow the path between them. A saddle has a negative curvature in DFT along the reacting bonds, and may have soft unstable motions besides. Where none was reached, the top is a structure that springs held, without the springs' energy, which can lie above or below the true saddle. Where the way in has a top too, the values are for the one whose free energy at 500 K is estimated to be higher, and each rate takes whichever is higher by its own method and temperature. A second learned potential also annealed some of the best structures, and its structure is used where DFT found that clearly lower. A lower pose or path, or another reaction altogether, may exist.", "states": "All of these are r²SCAN+rVV10's, unless a key names another method. An atom's number is its place in the cell, and a bonded neighbour is any atom within about 1.3 times the sum of the covalent radii, which at a saddle can be a mere contact. Energies count from the surface before the step, with any arriving gas far away. The dipole is the whole cell's, and is positive where its positive end is on top. The room above a site is the mean distance to the inhibitors' nearest heavy atom from points 1.5, 3 and 4.5 Å above it, each counted up to 6 Å. Positions are those of the precursor and the atoms that hold it, with the vacuum along +z.", "rates": "Rates are by transition-state theory, from each named method's energies on r²SCAN+rVV10's structures, with a value for each temperature. The spread is the range of the methods' logarithms. rev-vdW-DF2 and optB88-vdW are close kin, so their agreement shows little. Gases are ideal, with their translation, rigid rotation, symmetry number and spin. Estimated vibrations come from a rule of ours, which turns a gas's rigid motions into soft vibrations and is fitted to calculated ones, so their prefactors are only typical ones. On 919 calculated states, most of them outside that fit, it misses the free energy's thermal part by 12% on average (about 13-fold in a rate at 280 °C), and by far more with bulky ligands, so it's shifted to match a like calculated state where there is one. For a bulky precursor that is bonded or reacting on an insulator's layer, that shift instead comes from fits of ours to how tightly its structure is held, made on about 4,000 calculated states. With each face left out in turn, they miss those states' thermal part by 5% on average (about threefold in a rate at 250 °C). They're less sure in the most crowded states, and at a top that is no saddle. On a conductor's layer the same fits are used, and are less sure, since they were made on insulators. They're corrected there by half of their mean miss on the clean face, for that precursor or else for others. Every site is taken to cover 0.2 nm², to match the calculated one, to ignore its neighbours and to trap each molecule that strikes it while it's empty. Desorption follows from that by detailed balance. “At once” marks a constant over kT/h, about 10¹³ s⁻¹, where this theory fails and no spread is given. A reaction's rate is how fast an unreacted site is converted for good, if that were its only reaction. A product can fall back until its by-product leaves, or until a further step uses it up, which is assumed to take a second. Only the time that a site spends unreacted is counted, so a rate can exceed that step's. The rate includes the wait for a molecule, so it can't exceed the collisions, and methods that all reach that limit may still differ on the barrier. Tunnelling, other conformers and a weakly bound molecule's free gliding are left out, so the spread isn't the whole error. These are single steps on an ideal face, and not rates of growth."}, "known_errors": ["This method's transition states missed our check against measurements: r²SCAN+rVV10 put 18 of 19, mostly of small molecules on silicon and metals, lower against the gas than experiments do, and was off by 0.38 eV on average (76% of their mean size, or 3.7 decades in a rate at 250 °C), and rev-vdW-DF2 by 0.30 eV (59%). A second check judged r²SCAN+rVV10's mean errors by pass marks that we fixed beforehand. Its measurements are mostly of small molecules, and its desorptions mostly of weakly bound ones, near 200 K. The 55 free-energy barriers to desorption from metals were 22% off, mostly too high, which passes, but is no better than guessing one value for all (rev-vdW-DF2 was 30% off, mostly too low, and misses). Without Au and Ag r²SCAN+rVV10's error is 32%, which would miss. The 31 on bare oxides and graphite were 18% off, which passes (rev-vdW-DF2 was 29% off, and misses). The 20 prefactors of desorption were 1.5 decades off, mostly too high, which only just passes, but is no better than guessing one value for all. The 16 free-energy barriers to a first reaction on metals were 26% off, mostly too low, which misses (rev-vdW-DF2 was 26% off, mostly too low, and misses). The 14 free-energy barriers to a layer's decomposition on metals were 51% off, mostly too high, which misses, and is no better than guessing one value for all (rev-vdW-DF2 was 50% off, and misses). The worst was four times too high, in a perfect layer that left its fragments no free site, and 3 more layers gave no value. The 10 chances that a precursor reacts at a collision were 4.2 decades off, too high in 8, which misses, and is no better than guessing one value for all (rev-vdW-DF2 was 4.0 decades off, too high in 8, and misses). About half of those references are our estimates from the dose that saturates a face, whereas the calculation is for its best site. The 12 chances that H₂ or CH₄ reacts at a collision with a metal were 1.6 decades off, too high in 12, which passes (rev-vdW-DF2 was 1.0 decades off, too high in 10, and passes). The 43 full layers' densities were 27% off, which misses. On metals the outcome was right for 42 of 43 molecules that react on heating, and 18 of 27 that leave whole, which misses. Another 5 of its slowest cases hadn't ended. No rate was checked for a precursor of Mo, Ru or Hf, on a native oxide, or for any precursor on a layer.", "The layer is one packing in a small periodic cell, on an ideal slab, and a missing molecule repeats in every cell. A real layer has a range of gaps, and boundaries and dirt, and can spread aside to make room. A co-reactant can also change it, as by hydrolysing a silane's remaining ligands. So these numbers don't say whether a real film grows. No barrier in a layer has been checked against a measurement.", "Forty cases on layers were searched again, from another seed and with twice the effort. In r²SCAN+rVV10, 76 bound states moved by 0.06 eV on average (5% of the binding), and three were lower by 0.2 to 0.9 eV. 126 reactions' tops moved by 0.15 eV (13% of their mean distance from the gas's level): 12 were lower by 0.2 to 1.3 eV, and 14 higher by 0.2 to 1.0. So the fastest rate at 250 °C moved over a hundredfold on 17 of 75 faces. Both searches share their potentials and their rules for sites, and can miss the same path.", "Outside the rates, energies are electronic ones, extrapolated to no smearing, with no zero-point, thermal or entropy terms and no spin–orbit coupling. They hold for this slab and coverage, and the slab's size wasn't varied for this case.", "These are calculated steps on ideal slabs, and no forecast of whether or where a film grows, even where the methods agree. A rule that we built on such steps called 22 of 50 published cases of selective deposition rightly (44%), where always saying “no selectivity” gets 25."], "on_the_full_layer": {"the_layer_alone": {"room_above_the_roomiest_site_Å": 1.8, "work_function_eV": 3.41, "dipole_e_Å": 1.24}, "binding": {"value": {"quantity": "adsorption energy of the whole precursor, which is negative where it binds", "eV": {"r²SCAN+rVV10": -0.44, "optB88-vdW": -0.56, "rev-vdW-DF2": -0.37}, "agreement": "The slab's 3 methods with dispersion agree on the sign, and span 0.19 eV, or 43% of r²SCAN+rVV10's value."}, "held_by": "no bond or hydrogen bond, going by distances", "shortest_distances_Å": {"its H to an inhibitor's H": 2.31}, "height_of_its_Ru_above_the_undisturbed_layer's_highest_heavy_atom_Å": 3.9, "bader_charge_of_the_bound_molecule_e": 0.0}, "reactions": [{"sort": "scission of its Ru–CO bond", "equation": "Ru(dmbd)(CO)₃ → Ru(dmbd)(CO)₂* + CO*"}, {"sort": "scission of its Ru–dmbd bond", "equation": "Ru(dmbd)(CO)₃ → Ru(CO)₃* + dmbd*", "outcome": "Its products didn't keep their bonds as DFT relaxed them."}, {"sort": "an attack at a lone pair of the inhibitor's O", "equation": "[C₂H₃O₂]* + Ru(dmbd)(CO)₃ → [C₂H₃O₂]Ru(dmbd)(CO)₂* + CO", "outcome": "DFT converged a saddle. On the way in between the inhibitors, the potential found no hump that lay above both its own top of the reaction and a level 1.1 eV under the gas.", "doubts": ["Some of these results are doubtful; see the notes after them."], "values": [{"quantity": "energy of the saddle, from the layer and the gas apart", "eV": {"r²SCAN+rVV10": 1.52, "optB88-vdW": 1.24, "rev-vdW-DF2": 1.56}, "agreement": "The slab's 3 methods with dispersion agree on the sign, and span 0.32 eV, or 21% of r²SCAN+rVV10's value."}, {"quantity": "barrier, from the bound precursor to the saddle", "eV": {"r²SCAN+rVV10": 1.96, "optB88-vdW": 1.81, "rev-vdW-DF2": 1.92}, "agreement": "The slab's 3 methods with dispersion span 0.15 eV, or 8% of r²SCAN+rVV10's value."}, {"quantity": "reaction energy with all the products on the surface, from the layer and the gas apart", "eV": {"r²SCAN+rVV10": 1.11, "optB88-vdW": 0.84, "rev-vdW-DF2": 1.17}, "agreement": "The slab's 3 methods with dispersion agree on the sign, and span 0.33 eV, or 30% of r²SCAN+rVV10's value."}, {"quantity": "reaction energy with its last product in the gas, from the layer and the gas apart", "eV": {"r²SCAN+rVV10": 1.25, "optB88-vdW": 1.02, "rev-vdW-DF2": 1.29}, "agreement": "The slab's 3 methods with dispersion agree on the sign, and span 0.27 eV, or 22% of r²SCAN+rVV10's value."}], "states": [{"state": "the reaction's top", "energy_eV": 1.52, "lengths_Å": {"Ru179–O119": 2.61, "Ru179–C196": 2.5}, "height_of_its_Ru_above_the_undisturbed_layer's_highest_heavy_atom_Å": 2.6, "bonded_neighbours_Å": {"O119": "C117 1.25", "Ru179": "C200 1.85, C198 1.87, C185 2.10, C180 2.22, C183 2.28, C181 2.32, C196 2.50", "C196": "O197 1.14, Ru179 2.50"}, "bader_charges_e": {"O119": -1.25, "Ru179": 0.91, "C196": 1.08}, "work_function_eV": 3.97, "dipole_e_Å": 0.79}, {"state": "the products on the surface", "energy_eV": 1.11, "lengths_Å": {"Ru179–O119": 2.26, "Ru179–C196": 4.8}, "height_of_its_Ru_above_the_undisturbed_layer's_highest_heavy_atom_Å": 2.3, "bonded_neighbours_Å": {"O119": "C117 1.26, Ru179 2.26", "Ru179": "C200 1.86, C198 1.87, C185 2.12, C183 2.21, C180 2.21, C181 2.24, O119 2.26", "C196": "O197 1.13"}, "bader_charges_e": {"O119": -1.24, "Ru179": 0.91, "C196": 1.22}, "work_function_eV": 4.39, "dipole_e_Å": 0.45}, {"state": "the surface without what leaves", "energy_eV": 1.25, "lengths_Å": {"Ru179–O119": 2.26}, "height_of_its_Ru_above_the_undisturbed_layer's_highest_heavy_atom_Å": 2.3, "bonded_neighbours_Å": {"O119": "C117 1.26, Ru179 2.26", "Ru179": "C200 1.87, C198 1.87, C185 2.12, C180 2.21, C183 2.21, C181 2.24, O119 2.26"}, "bader_charges_e": {"O119": -1.24, "Ru179": 0.91}, "work_function_eV": 4.39, "dipole_e_Å": 0.44}], "positions_Å": {"the reaction's top": "C117 5.27 3.81 15.26; O119 5.00 3.24 16.34; Ru179 5.19 4.03 18.82; C180 3.15 3.30 19.29; C181 4.02 2.44 20.03; C182 3.94 0.96 19.78; C183 4.99 3.03 20.86; C184 5.99 2.28 21.69; C185 4.98 4.48 20.86; H186 2.54 2.83 18.53; H187 2.65 4.13 19.79; H188 3.78 0.77 18.71; H189 4.83 0.41 20.09; H190 3.08 0.55 20.32; H191 6.18 1.27 21.34; H192 5.64 2.22 22.72; H193 6.94 2.81 21.70; H194 5.82 4.96 21.37; H195 4.05 5.00 21.04; C196 6.47 1.92 18.47; O197 7.41 1.50 18.97; C198 6.95 4.68 18.77; O199 8.01 5.13 18.77; C200 4.48 5.65 18.24; O201 4.02 6.70 18.13"}, "notes_on_the_results": {"doubts": ["Its saddle wasn't followed down to the reactants and the products."]}}], "rates": {"celsius": [150, 250, 350], "gas_pressure_Pa": 10, "log10_collisions_with_a_site_per_second": [4.2, 4.1, 4.1], "the_whole_molecule": {"vibrations": "estimated", "entropy_of_adsorption_J_per_mol_K_at_250_C_and_1_bar": -201, "desorption": {"log10_rate_constant_per_second": {"r²SCAN+rVV10": ["at once", "at once", "at once"], "rev-vdW-DF2": ["at once", "at once", "at once"], "optB88-vdW": ["at once", "at once", "at once"]}}, "log10_share_of_sites_taken_if_it_did_not_react": {"r²SCAN+rVV10": [-10.4, -11.2, -11.7], "rev-vdW-DF2": [-11.2, -11.8, -12.3], "optB88-vdW": [-8.9, -10.0, -10.7], "spread": [2.3, 1.8, 1.6]}}, "reactions": [{"equation": "Ru(dmbd)(CO)₃ → Ru(dmbd)(CO)₂* + CO*"}, {"equation": "[C₂H₃O₂]* + Ru(dmbd)(CO)₃ → [C₂H₃O₂]Ru(dmbd)(CO)₂* + CO, where the inhibitor's group is in square brackets", "vibrations": "estimated", "over_its_transition_state_from_the_bound_molecule": {"log10_prefactor_per_second_at_250_C": 13.1, "arrhenius_activation_energy_eV_at_250_C": {"r²SCAN+rVV10": 1.9, "rev-vdW-DF2": 1.86, "optB88-vdW": 1.74}, "log10_rate_constant_per_second": {"r²SCAN+rVV10": [-9.5, -5.2, -2.3], "rev-vdW-DF2": [-9.1, -4.8, -2.0], "optB88-vdW": [-7.7, -3.7, -1.0], "spread": [1.8, 1.5, 1.3]}}, "log10_reverse_rate_constant_per_second": {"r²SCAN+rVV10": [7.1, 8.1, 8.7], "rev-vdW-DF2": [7.5, 8.3, 8.9], "optB88-vdW": [7.3, 8.2, 8.8], "spread": [0.4, 0.2, 0.2]}, "desorption_of_its_by_product": "at once", "log10_chance_that_a_colliding_molecule_reacts_before_it_leaves": {"r²SCAN+rVV10": [-24.1, -20.5, -18.1], "rev-vdW-DF2": [-24.4, -20.8, -18.3], "optB88-vdW": [-20.7, -17.8, -15.8], "spread": [3.7, 3.0, 2.5]}, "log10_rate_per_site_per_second_if_it_were_the_only_reaction": {"r²SCAN+rVV10": [-19.9, -16.4, -14.0], "rev-vdW-DF2": [-20.3, -16.7, -14.2], "optB88-vdW": [-16.5, -13.7, -11.7], "spread": [3.8, 3.0, 2.5]}}]}}, "on_the_layer_with_one_molecule_missing": {"the_layer_alone": {"room_above_the_roomiest_site_Å": 2.8, "work_function_eV": 3.36, "dipole_e_Å": 1.28}, "binding": {"doubts": ["Some of these results are doubtful; see the notes after them."], "value": {"quantity": "adsorption energy of the whole precursor, which is negative where it binds", "eV": {"r²SCAN+rVV10": -0.63, "optB88-vdW": -0.79, "rev-vdW-DF2": -0.49}, "agreement": "The slab's 3 methods with dispersion agree on the sign, and span 0.30 eV, or 48% of r²SCAN+rVV10's value."}, "held_by": "no bond or hydrogen bond, going by distances", "shortest_distances_Å": {"its H to an inhibitor's H": 2.08}, "height_of_its_Ru_above_the_undisturbed_layer's_highest_heavy_atom_Å": 2.8, "bader_charge_of_the_bound_molecule_e": 0.0, "notes_on_the_results": {"doubts": ["The search moved inhibitors by up to 1.6 Å across the face, and the energies include that. No barrier to those moves was calculated, so the layer may block more than this shows."]}}, "reactions": [{"sort": "scission of its Ru–CO bond", "equation": "Ru(dmbd)(CO)₃ → Ru(dmbd)(CO)₂* + CO*"}, {"sort": "scission of its Ru–dmbd bond", "equation": "Ru(dmbd)(CO)₃ → Ru(CO)₃* + dmbd*", "outcome": "Its products didn't keep their bonds as DFT relaxed them."}, {"sort": "an attack at a lone pair of the inhibitor's O", "equation": "[C₂H₃O₂]* + Ru(dmbd)(CO)₃ → [C₂H₃O₂]Ru(dmbd)(CO)₂* + CO", "outcome": "DFT converged a saddle. On the way in between the inhibitors, the potential found no hump that lay above both its own top of the reaction and a level 1.1 eV under the gas.", "doubts": ["Some of these results are doubtful; see the notes after them."], "values": [{"quantity": "energy of the saddle, from the layer and the gas apart", "eV": {"r²SCAN+rVV10": 1.44, "optB88-vdW": 1.2, "rev-vdW-DF2": 1.5}, "agreement": "The slab's 3 methods with dispersion agree on the sign, and span 0.30 eV, or 21% of r²SCAN+rVV10's value."}, {"quantity": "barrier, from the bound precursor to the saddle", "eV": {"r²SCAN+rVV10": 2.07, "optB88-vdW": 1.98, "rev-vdW-DF2": 1.99}, "agreement": "The slab's 3 methods with dispersion span 0.09 eV, or 4% of r²SCAN+rVV10's value."}, {"quantity": "reaction energy with all the products on the surface, from the layer and the gas apart", "eV": {"r²SCAN+rVV10": 0.86, "optB88-vdW": 0.63, "rev-vdW-DF2": 0.96}, "agreement": "The slab's 3 methods with dispersion agree on the sign, and span 0.33 eV, or 38% of r²SCAN+rVV10's value."}, {"quantity": "reaction energy with its last product in the gas, from the layer and the gas apart", "eV": {"r²SCAN+rVV10": 0.98, "optB88-vdW": 0.8, "rev-vdW-DF2": 1.07}, "agreement": "The slab's 3 methods with dispersion agree on the sign, and span 0.27 eV, or 28% of r²SCAN+rVV10's value."}], "states": [{"state": "the reaction's top", "energy_eV": 1.44, "lengths_Å": {"Ru172–O132": 2.65, "Ru172–C189": 2.46}, "height_of_its_Ru_above_the_undisturbed_layer's_highest_heavy_atom_Å": 2.7, "bonded_neighbours_Å": {"O132": "C131 1.24", "Ru172": "C193 1.87, C191 1.87, C178 2.10, C173 2.24, C176 2.24, C174 2.28, C189 2.46", "C189": "O190 1.14, Ru172 2.46"}, "bader_charges_e": {"O132": -1.25, "Ru172": 0.9, "C189": 1.08}, "work_function_eV": 4.2, "dipole_e_Å": 0.6}, {"state": "the products on the surface", "energy_eV": 0.86, "lengths_Å": {"Ru172–O132": 2.21, "Ru172–C189": 5.48}, "height_of_its_Ru_above_the_undisturbed_layer's_highest_heavy_atom_Å": 2.1, "bonded_neighbours_Å": {"O132": "C131 1.26, Ru172 2.21", "Ru172": "C191 1.86, C193 1.88, C178 2.12, C176 2.19, C173 2.21, C174 2.22, O132 2.21", "C189": "O190 1.13"}, "bader_charges_e": {"O132": -1.24, "Ru172": 0.92, "C189": 1.21}, "work_function_eV": 4.72, "dipole_e_Å": 0.17}, {"state": "the surface without what leaves", "energy_eV": 0.98, "lengths_Å": {"Ru172–O132": 2.21}, "height_of_its_Ru_above_the_undisturbed_layer's_highest_heavy_atom_Å": 2.1, "bonded_neighbours_Å": {"O132": "C131 1.25, Ru172 2.21", "Ru172": "C191 1.86, C193 1.88, C178 2.13, C176 2.19, C173 2.22, C174 2.22, O132 2.21"}, "bader_charges_e": {"O132": -1.24, "Ru172": 0.92}, "work_function_eV": 4.72, "dipole_e_Å": 0.18}], "positions_Å": {"the reaction's top": "C131 9.70 3.49 15.16; O132 9.51 4.08 16.24; Ru172 9.45 3.99 18.89; C173 7.85 2.45 18.62; C174 9.00 1.76 19.10; C175 9.59 0.66 18.27; C176 9.65 2.23 20.27; C177 10.89 1.62 20.83; C178 9.04 3.41 20.87; H179 7.50 2.19 17.62; H180 7.07 2.77 19.30; H181 9.28 0.76 17.23; H182 10.68 0.62 18.31; H183 9.21 -0.30 18.64; H184 10.64 0.75 21.46; H185 11.41 2.33 21.47; H186 11.58 1.27 20.07; H187 9.60 3.87 21.67; H188 7.97 3.42 21.04; C189 11.58 3.18 17.97; O190 12.64 3.60 17.92; C191 10.70 5.26 19.46; O192 11.43 6.06 19.85; C193 8.15 5.32 18.70; O194 7.29 6.08 18.81"}, "notes_on_the_results": {"doubts": ["Its saddle wasn't followed down to the reactants and the products."]}}], "rates": {"celsius": [150, 250, 350], "gas_pressure_Pa": 10, "log10_collisions_with_a_site_per_second": [4.2, 4.1, 4.1], "the_whole_molecule": {"vibrations": "estimated", "entropy_of_adsorption_J_per_mol_K_at_250_C_and_1_bar": -201, "desorption": {"log10_rate_constant_per_second": {"r²SCAN+rVV10": [12.2, "at once", "at once"], "rev-vdW-DF2": ["at once", "at once", "at once"], "optB88-vdW": [10.4, 12.0, 13.0]}}, "log10_share_of_sites_taken_if_it_did_not_react": {"r²SCAN+rVV10": [-8.0, -9.3, -10.1], "rev-vdW-DF2": [-9.7, -10.6, -11.3], "optB88-vdW": [-6.2, -7.8, -8.9], "spread": [3.5, 2.8, 2.4]}}, "reactions": [{"equation": "Ru(dmbd)(CO)₃ → Ru(dmbd)(CO)₂* + CO*"}, {"equation": "[C₂H₃O₂]* + Ru(dmbd)(CO)₃ → [C₂H₃O₂]Ru(dmbd)(CO)₂* + CO, where the inhibitor's group is in square brackets", "vibrations": "estimated", "over_its_transition_state_from_the_bound_molecule": {"log10_prefactor_per_second_at_250_C": 13.2, "arrhenius_activation_energy_eV_at_250_C": {"r²SCAN+rVV10": 2.0, "rev-vdW-DF2": 1.93, "optB88-vdW": 1.92}, "log10_rate_constant_per_second": {"r²SCAN+rVV10": [-10.6, -6.1, -3.0], "rev-vdW-DF2": [-9.7, -5.3, -2.3], "optB88-vdW": [-9.6, -5.3, -2.3], "spread": [1.0, 0.8, 0.7]}}, "log10_reverse_rate_constant_per_second": {"r²SCAN+rVV10": [5.3, 6.6, 7.5], "rev-vdW-DF2": [5.8, 7.0, 7.8], "optB88-vdW": [5.4, 6.7, 7.6], "spread": [0.5, 0.4, 0.3]}, "desorption_of_its_by_product": "at once", "log10_chance_that_a_colliding_molecule_reacts_before_it_leaves": {"r²SCAN+rVV10": [-22.8, -19.5, -17.2], "rev-vdW-DF2": [-23.6, -20.1, -17.7], "optB88-vdW": [-20.0, -17.2, -15.3], "spread": [3.6, 2.9, 2.4]}, "log10_rate_per_site_per_second_if_it_were_the_only_reaction": {"r²SCAN+rVV10": [-18.7, -15.4, -13.1], "rev-vdW-DF2": [-19.4, -16.0, -13.6], "optB88-vdW": [-15.8, -13.1, -11.2], "spread": [3.6, 2.9, 2.4]}}]}}, "run_times": ["annealing of the layer with the learned potential PET-MAD and D3(BJ), 2 runs (171 to 178 atoms): 677 to 1,304 s each on 16 vCPUs (AMD EPYC).", "search for the precursor's poses on the layer with the learned potential PET-MAD and D3(BJ), 2 runs (194 to 201 atoms): 982 to 1,110 s each on 16 vCPUs (AMD EPYC).", "search for the precursor's reaction in the layer with the learned potential PET-MAD and D3(BJ), 6 runs (194 to 201 atoms): 3,187 to 4,353 s each on 16 vCPUs (AMD EPYC, Intel Xeon).", "r²SCAN+rVV10 relaxation of a molecule in the DFT code, with the learned potential PET-MAD choosing the steps (23 atoms): 43 s on 16 vCPUs (AMD EPYC).", "r²SCAN+rVV10 single point of a molecule in the DFT code, with a search for lower electronic states (23 atoms): 45 s on 16 vCPUs (AMD EPYC).", "r²SCAN+rVV10 relaxation, with the learned potential PET-MAD choosing the steps, 19 runs (171 to 201 atoms): 133 to 2,148 s each on 16 vCPUs (AMD EPYC, Intel Xeon).", "anneals by molecular dynamics, and relaxations with a learned potential, and not DFT, 8 runs (194 to 201 atoms): 79 to 220 s each on one shared H100.", "r²SCAN+rVV10 single point, with a search for lower electronic states, 10 runs (171 to 201 atoms): 1,613 to 4,897 s each on 16 vCPUs (AMD EPYC, Intel Xeon).", "r²SCAN+rVV10 held relaxation, with the learned potential PET-MAD choosing the steps (201 atoms): 400 s on 16 vCPUs (AMD EPYC).", "r²SCAN+rVV10 search for a saddle in the DFT code, with the learned potential PET-MAD choosing the steps, 6 runs (194 to 201 atoms): 1,012 to 8,589 s each on 16 vCPUs (AMD EPYC, Intel Xeon).", "a run of the DFT code that needed more memory, 25 runs (192 to 201 atoms): 1,055 to 4,507 s each on 16 vCPUs (AMD EPYC, Intel Xeon).", "r²SCAN+rVV10 single point, with a search for lower electronic states, 4 runs (194 to 201 atoms): 966 to 5,317 s each on 32 vCPUs (AMD EPYC, Intel Xeon).", "r²SCAN+rVV10 relaxation of a molecule in the DFT code, with the learned potential PET-MAD choosing the steps (2 atoms): 14 s on 8 vCPUs (AMD EPYC).", "r²SCAN+rVV10 single point of a molecule in the DFT code, with a search for lower electronic states (2 atoms): 18 s on 8 vCPUs (AMD EPYC).", "rev-vdW-DF2 single point, with a search for lower electronic states, 4 runs (171 to 194 atoms): 655 to 1,361 s each on 16 vCPUs (AMD EPYC).", "optB88-vdW single point, with a search for lower electronic states, 3 runs (171 to 194 atoms): 840 to 1,426 s each on 16 vCPUs (AMD EPYC).", "rev-vdW-DF2 single point of a molecule in the DFT code, with a search for lower electronic states (23 atoms): 19 s on 16 vCPUs (AMD EPYC).", "optB88-vdW single point of a molecule in the DFT code, with a search for lower electronic states (23 atoms): 19 s on 16 vCPUs (AMD EPYC).", "rev-vdW-DF2 single point, with a search for lower electronic states, 10 runs (192 to 201 atoms): 468 to 1,464 s each on 32 vCPUs (AMD EPYC, Intel Xeon).", "optB88-vdW single point, with a search for lower electronic states, 11 runs (192 to 201 atoms): 482 to 2,492 s each on 32 vCPUs (AMD EPYC, Intel Xeon).", "rev-vdW-DF2 single point of a molecule in the DFT code, with a search for lower electronic states (2 atoms): 12 s on 8 vCPUs (AMD EPYC).", "optB88-vdW single point of a molecule in the DFT code, with a search for lower electronic states (2 atoms): 10 s on 8 vCPUs (AMD EPYC)."]}